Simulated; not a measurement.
{"formula": "Zr2N", "space_group": "P-3m1", "property": "a calculation that gave no result", "of": {"calculation": "magnetocrystalline anisotropy", "settings": {"functional": "r2SCAN", "self-consistent": false}}, "method": {"name": "magnetocrystalline anisotropy, for the crystal as relaxed in r²SCAN", "program": "dft"}, "caution": "The crystal's structure or ground state is in some doubt; see the notes after the results.", "structure": {"cell": {"a": 3.28, "c": 5.266}, "sites": [["Zr", "2d", "1/3", "2/3", 0.2412], ["N", "1a", 0, 0, 0]], "relaxed_in": "r²SCAN", "starting_structure": "a calculated one from the Alexandria database"}, "ground_state": {"method": "r²SCAN", "program": "dft", "energy_above_hull_meV_per_atom": 38, "magnetic_order": "ferromagnetic", "kind_of_order_is_decided_in_this_method": false}, "notes_on_the_results": {"notes": ["The anisotropy is not settled, since the spins' response to spin–orbit coupling could not be solved.", "The remaining notes are on the crystal's structure and ground state.", "The crystal lies 38 meV per atom above another structure of this formula, one from the Materials Project in space group P4_2/mnm.", "The magnetic order is undecided, since a rougher run with opposed spins, which are slight within the atomic spheres, ended near or below parallel spins and wasn't followed up. DFT often gives a metal weak moments that the real one lacks, so this one's may not be real."]}, "run_times": {"this_calculation": ["r²SCAN single point with force-theorem magnetic anisotropy, stopped by an error (3 atoms, 847 k-points, spin-polarised): 9 s on 16 vCPUs (AMD EPYC)."]}}